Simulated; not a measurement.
{"formula": "La8GaAl2", "space_group": "C2/m", "property": "plasma frequency and Fermi velocity", "method": {"name": "r²SCAN", "program": "The DFT code and BoltzTraP2 26.3.1", "known_error": "In our tests on 28 metals, its plasma frequencies missed the measured ones by 13% in the median and were mostly too high, most of all in the magnets Fe and FeSn, at 1.7 and 2.6 times the measured."}, "notes": ["BoltzTraP2 interpolated the bands from 3740 irreducible k-points. The sums over the Fermi surface are at 300 K, without spin–orbit coupling. The plasma frequency is Drude's, unscreened. All electrons are taken to have one mean free path λ, which isn't calculated. Correlations that make electrons heavier are left out."], "values": {"plasma_frequency_eV": 2.09, "rms_fermi_velocity_1e5_m_per_s": 2.35, "resistivity_times_mean_free_path_1e-16_ohm_m2": 28.7, "lowest_plasma_frequency_eV": 2.0, "highest_plasma_frequency_eV": 2.23, "resistivity_times_mean_free_path_along_best_axis_1e-16_ohm_m2": 26.4, "resistivity_times_mean_free_path_along_worst_axis_1e-16_ohm_m2": 30.8}, "structure": {"cell": {"a": 18.8, "b": 5.315, "c": 7.452, "beta": 111.97}, "sites": [["La", "4i", 0.0944, 0, 0.4494], ["La", "4i", 0.1563, 0, 0.9352], ["La", "4i", 0.2947, 0, 0.7144], ["La", "4i", 0.4958, 0, 0.2434], ["Ga", "2a", 0, 0, 0], ["Al", "4i", 0.3241, 0, 0.3028]], "relaxed_in": "r²SCAN", "starting_structure": "a calculated one from the Alexandria database"}, "ground_state": {"method": "r²SCAN", "program": "dft", "energy_above_hull_meV_per_atom": 34, "magnetic_order": "none"}, "notes_on_the_results": {"notes": ["The plasma frequency is 2.23 eV along c, 2.04 normal to the bc plane and 2.00 along b, with a root mean square of 2.09. On their own k-mesh, these sums have 0.96 states per eV and atom at the Fermi level.", "The resistivity times λ is 26.4 × 10⁻¹⁶ Ω m² at 3° from c, 29.4 at 3° from the normal to the bc plane and 30.8 along b, with a harmonic mean of 28.7."]}, "run_times": {"this_property": ["r²SCAN single point with band energies, 10 runs (11 atoms, 144 k-points): from 16 s (bands at 70 k-points) to 98 s (bands at 1,870 k-points) on 16 vCPUs (AMD EPYC), summing to 7.9 min.", "BoltzTraP2, band interpolation and Boltzmann transport, 4 runs (11 atoms, 9 bands): from 3 s (70 irreducible k-points) to 8 s (1,234 irreducible k-points) on 4 vCPUs (AMD EPYC), summing to 18 s.", "BoltzTraP2, band interpolation and Boltzmann transport (11 atoms, 9 bands, 3,740 irreducible k-points): 53 s on 32 vCPUs (AMD EPYC).", "Together these used 2.6 vCPU-hours."]}}